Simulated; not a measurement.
{"material": "Pt₂Al", "family": "compounds of solder joints and wire bonds", "design": {"compound": "Pt2Al", "pad": "Pt", "solder": "Al"}, "formula": "Pt2Al", "started_from": "a structure of the plain compound from a list of calculated crystals, which a learned potential may have relaxed", "space_group_of_that_start": "Pmma", "method": "r²SCAN, at 0 K, with the cell and atoms relaxed and without spin–orbit coupling", "check_against_measurements": {"summary": "For plain compounds the change of volume passed its check against diffraction, where differences between two missed by 1.6 percentage points (root mean square, 106 crystals), or 2.1 for those of Fe and Co (19). Differences in the heat missed calorimetry's by 11 kJ for each mole of atoms on 44 crystals, and by 9 on 8 of Fe and Co. Young's modulus was compared with measurements on 15, one of them calculated in another structure, while Fe₃Al, tried later, gave no value. The energy above rivals is unchecked.", "properties": {"change of volume": {"bar": "met", "least_change_taken_as_resolved": "2.2 percentage points"}, "heat of reaction": {"bar": "missed, with an error in a change of 11 kJ for each mole of atoms, against a bar of 8 and 27 for predicting no change", "least_change_taken_as_resolved": "11.1 kJ/mol of atoms"}, "Young's modulus": {"bar": "missed, with an error in a ratio of a factor of 1.33, against a bar of 1.22 and 1.58 for predicting no change", "least_change_taken_as_resolved": "34%"}}}, "warnings": "The compound is in the lowest of the ordered structures that were tried, which isn't always the one that is known, and it may form only when hot or under pressure. Most measured compounds of Cu, Ni, Fe and Co give out more heat than is calculated, so a positive heat needn't mean that one doesn't form. The rivals are the elements and a list of binary compounds, calculated in the same way, with no solid solutions or ternary compounds. Phonons aren't tested.", "volume_change_on_forming_from_the_solid_elements_percent": -5.7, "heat_of_formation_kJ_per_mole_of_atoms": -87.41, "energy_above_its_rivals_kJ_per_mole_of_atoms": -1.95, "rivals_lowest_mixture_by_shares_of_the_atoms": {"Pt3Al": 0.333, "Pt5Al3": 0.667}, "largest_move_of_an_atom_on_relaxing_angstrom": 0.01, "largest_strain_of_the_cells_shape_percent": 0.1, "passes_the_test_of_stability": true, "test_of_stability": "On relaxing, no atom moves by over 0.6 Å and the cell's shape strains by at most 12%. The crystal also lies at most 5 kJ for each mole of atoms above its rivals, or, if the compound without additives already lies above its own rivals, at most 5 kJ more than that.", "volume_cubic_angstrom_per_atom": 14.614, "density_g_per_cm3": 15.799, "structure_before_relaxing": {"cell_angstrom": [[16.4926, 0.0, 0.0], [0.0, 3.9492, 0.0], [0.0, 0.0, 5.5019]], "symbols": ["Al", "Al", "Al", "Al", "Al", "Al", "Al", "Al", "Pt", "Pt", "Pt", "Pt", "Pt", "Pt", "Pt", "Pt", "Pt", "Pt", "Pt", "Pt", "Pt", "Pt", "Pt", "Pt"], "fractional_positions": [[0.75, 0.0, 0.20598], [0.25, 0.0, 0.79402], [0.59132, 0.0, 0.6907], [0.40868, 0.0, 0.3093], [0.90868, 0.0, 0.6907], [0.09132, 0.0, 0.3093], [0.5, 0.5, 0.0], [0.0, 0.5, 0.0], [0.34376, 0.5, 0.05164], [0.65624, 0.5, 0.94836], [0.16779, 0.5, 0.55619], [0.83221, 0.5, 0.44381], [0.33221, 0.5, 0.55619], [0.66779, 0.5, 0.44381], [0.25, 0.0, 0.2722], [0.75, 0.0, 0.7278], [0.84376, 0.5, 0.94836], [0.15624, 0.5, 0.05164], [0.5, 0.5, 0.5], [0.0, 0.5, 0.5], [0.56908, 0.0, 0.20298], [0.43092, 0.0, 0.79702], [0.93092, 0.0, 0.20298], [0.06908, 0.0, 0.79702]]}, "structure_after_relaxing": {"cell_angstrom": [[16.3631, -0.0, 0.0], [0.0, 3.9241, 0.0], [0.0, 0.0, 5.4625]], "symbols": ["Al", "Al", "Al", "Al", "Al", "Al", "Al", "Al", "Pt", "Pt", "Pt", "Pt", "Pt", "Pt", "Pt", "Pt", "Pt", "Pt", "Pt", "Pt", "Pt", "Pt", "Pt", "Pt"], "fractional_positions": [[0.75, 0.0, 0.20586], [0.25, 0.0, 0.79414], [0.59131, -0.0, 0.68954], [0.40869, 0.0, 0.31046], [0.90869, 0.0, 0.68954], [0.09131, -0.0, 0.31046], [0.5, 0.5, -0.0], [-0.0, 0.5, -0.0], [0.34361, 0.5, 0.05244], [0.65639, 0.5, 0.94756], [0.1676, 0.5, 0.55636], [0.8324, 0.5, 0.44364], [0.3324, 0.5, 0.55636], [0.6676, 0.5, 0.44364], [0.25, 0.0, 0.27295], [0.75, 0.0, 0.72705], [0.84361, 0.5, 0.94756], [0.15639, 0.5, 0.05244], [0.5, 0.5, 0.5], [-0.0, 0.5, 0.5], [0.56918, -0.0, 0.20196], [0.43082, -0.0, 0.79804], [0.93082, 0.0, 0.20196], [0.06918, -0.0, 0.79804]]}, "hill_moduli_GPa": {"young": 248.0, "bulk": 226.2, "shear": 94.1}, "elastic_constants_in_the_relaxed_structures_axes_GPa": [[353.9, 174.1, 137.8, 0.0, 0.0, -0.0], [174.1, 332.9, 176.8, 0.0, -0.0, -0.0], [137.8, 176.8, 372.7, 0.0, 0.0, -0.0], [0.0, 0.0, 0.0, 114.5, 0.0, -0.0], [0.0, -0.0, 0.0, 0.0, 64.8, 0.0], [-0.0, -0.0, -0.0, -0.0, 0.0, 114.5]], "elasticity": "Voigt order xx, yy, zz, yz, xz, xy, with engineering shears, from stresses under strains of about 1% with the atoms relaxed. The moduli are Hill's means for random grains.", "run_times": ["r²SCAN relaxation of the cell, 2 runs (24 atoms): 74 to 223 s each on 16 vCPUs (AMD EPYC).", "r²SCAN relaxation in a strained cell, 9 runs (24 atoms): 255 to 876 s each on 16 vCPUs (AMD EPYC, Intel Xeon).", "r²SCAN bands in the DFT code (24 atoms): 37 s on 16 vCPUs (AMD EPYC)."]}